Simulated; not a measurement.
{"formula": "SrCa2Mg2In2", "space_group": "R-3m", "property": "plasma frequency and Fermi velocity", "method": {"name": "r²SCAN", "program": "The DFT code and BoltzTraP2 26.3.1", "known_error": "In our tests on 28 metals, its plasma frequencies missed the measured ones by 13% in the median and were mostly too high, most of all in the magnets Fe and FeSn, at 1.7 and 2.6 times the measured."}, "notes": ["BoltzTraP2 interpolated the bands from 290 irreducible k-points. The sums over the Fermi surface are at 300 K, without spin–orbit coupling. The plasma frequency is Drude's, unscreened. All electrons are taken to have one mean free path λ, which isn't calculated. Correlations that make electrons heavier are left out."], "structure": {"cell": {"a": 5.096, "c": 29.238}, "sites": [["Sr", "3a", 0, 0, 0], ["Ca", "6c", 0, 0, 0.1307], ["Mg", "6c", 0, 0, 0.4076], ["In", "6c", 0, 0, 0.2519]], "relaxed_in": "r²SCAN", "starting_structure": "a calculated one from the Alexandria database"}, "values": {"plasma_frequency_eV": 1.94, "rms_fermi_velocity_1e5_m_per_s": 4.31, "resistivity_times_mean_free_path_1e-16_ohm_m2": 60.5, "lowest_plasma_frequency_eV": 1.85, "highest_plasma_frequency_eV": 1.98, "resistivity_times_mean_free_path_along_best_axis_1e-16_ohm_m2": 57.7, "resistivity_times_mean_free_path_along_worst_axis_1e-16_ohm_m2": 67.2}, "ground_state": {"method": "r²SCAN", "program": "dft", "energy_above_hull_meV_per_atom": 30, "magnetic_order": "none"}, "notes_on_the_results": {"notes": ["The plasma frequency is 1.98 eV in the ab plane and 1.85 along c, with a root mean square of 1.94. On their own k-mesh, these sums have 0.24 states per eV and atom at the Fermi level.", "The resistivity times λ is 57.7 × 10⁻¹⁶ Ω m² in the ab plane and 67.2 along c, with a harmonic mean of 60.5."]}, "run_times": {"this_property": ["r²SCAN single point with band energies (7 atoms, 256 k-points, bands at 48 k-points): 16 s on 4 vCPUs (AMD EPYC).", "r²SCAN single point with band energies, 4 runs (7 atoms, 256 k-points): from 8 s to 12 s (both of those: bands at 320 k-points) on 16 vCPUs (AMD EPYC), summing to 41 s.", "BoltzTraP2, band interpolation and Boltzmann transport, 3 runs (7 atoms, 7 bands): from 3 s (48 irreducible k-points) to 4 s (290 irreducible k-points) on 4 vCPUs (AMD EPYC), summing to 10 s.", "Together these used 13 vCPU-minutes."]}}